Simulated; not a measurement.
{"formula": "Rb2NiAuBr6", "space_group": "I4/mmm", "property": "band gap", "method": {"name": "HSE06, without phonons or spin–orbit coupling", "program": "dft", "known_error": "In our tests on 44 magnetic insulators of 3d metals, HSE06 missed the measured gap, mostly an edge of absorption, by 0.7 eV on average, and was usually too wide."}, "notes": ["Whether the gap is direct is judged in the zone of the magnetic cell, which is twice as large as the crystal's primitive cell and folds its bands.", "HSE06 can hold up moments and open a false gap in a compound that is really a metal, as many with one d electron or a mixed valence are.", "HSE06 with spin–orbit coupling isn't set up here for magnets.", "Spin–orbit coupling, which is left out, may change this gap.", "The remaining notes are on the crystal's structure and ground state.", "r²SCAN+U+rVV10 can choose the wrong magnetic order, or give one to a crystal that really has none."], "structure": {"cell": {"a": 7.332, "c": 10.984}, "sites": [["Rb", "4d", 0, 0.5, 0.25], ["Ni", "2a", 0, 0, 0], ["Au", "2b", 0, 0, 0.5], ["Br", "4e", 0, 0, 0.2195], ["Br", "8h", 0.2528, 0.2528, 0]], "relaxed_in": "r²SCAN+U+rVV10 (U = 2.4 eV on Ni)", "starting_structure": "a calculated one from the Open Quantum Materials Database"}, "values": {"band_gap_eV": 0.98, "gap_type": "indirect", "least_direct_gap_eV": 1.03, "band_gap_with_spin_orbit_eV": null, "sizes_of_the_largest_moments_within_atomic_spheres_μB": {"Ni": 1.52, "Au": 0.3}}, "ground_state": {"method": "r²SCAN+U+rVV10", "program": "dft", "energy_above_hull_meV_per_atom": 74, "band_gap_eV": 0.45, "band_gap_with_spin_orbit_eV": 0.44, "magnetic_order": "antiferromagnetic"}, "run_times": {"this_property": ["HSE06 single point with band energies (20 atoms, 18 k-points, bands at 6 k-points, spin-polarised): 56 s on 16 vCPUs (Intel Xeon).", "HSE06 single point with band energies (20 atoms, 18 k-points, bands at 6 k-points, spin-polarised): 58 s on 32 vCPUs (Intel Xeon).", "PBEsol+U single point, 2 runs (20 atoms, 4 k-points, spin-polarised): 11 to 12 s each on 4 vCPUs (Intel Xeon).", "PBEsol+U search for the lowest filling of the orbitals (20 atoms, 4 k-points, spin-polarised, light settings): 20 s on 4 vCPUs (Intel Xeon).", "Together these used 49 vCPU-minutes."]}}